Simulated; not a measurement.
{"formula": "TiCuGa", "space_group": "P6_3/mmc", "property": "magnetic ground state among collinear orders", "method": {"name": "r²SCAN", "program": "dft", "known_error": "On metals with no moment on V to Ni or in an f shell in our tests, it told rightly whether a magnet has a net moment or is an antiferromagnet in 4 of 7, gave moments to 7 of 18 that have no magnetic order, and made weak magnets' moments several times too large. Its competing phases and elements may have used one too. Put on one zero, their energies agreed within 0.13 meV per atom in nine of ten, but about one magnetic run in fifty ended in another state."}, "notes": ["The moments are spins alone, and a site's is that within a sphere whose radius is about 0.4 of its atom's shortest bond.", "r²SCAN can give a metal moments that are too large, or that the real one lacks, and can choose the wrong order."], "caution": "Some of these results are doubtful; see the notes after them.", "structure": {"cell": {"a": 4.159, "c": 5.748}, "sites": [["Ti", "2a", 0, 0, 0], ["Cu", "2c", "1/3", "2/3", 0.25], ["Ga", "2d", "1/3", "2/3", 0.75]], "relaxed_in": "r²SCAN", "starting_structure": "a calculated one from the Alexandria database"}, "values": {"magnetic_order": "antiferromagnetic", "kind_of_order_is_decided_in_this_method": true, "net_moment_μB_per_formula_unit": 0.0, "site_moments_μB": {"Ti": [0.54, -0.54]}, "list_of_orders": [{"order": "the ground state's order (spins opposed in none of the Ti–Ti pairs at 2.87 Å, 2/3 at 4.16 Å and 2/3 at 7.21 Å)", "energy_meV_per_magnetic_atom": -3.5}, {"order": "spins opposed in none of the Ti–Ti pairs at 2.87 Å, 2/3 at 4.16 Å and 1/3 at 7.21 Å", "energy_meV_per_magnetic_atom": -3.2}, {"order": "parallel spins", "energy_meV_per_magnetic_atom": 0}, {"order": "spins opposed in half of the Ti–Ti pairs at 2.87 Å, 2/3 at 4.16 Å and 2/3 at 7.21 Å (0.4 μB on Ti)", "energy_meV_per_magnetic_atom": 20}]}, "ground_state": {"method": "r²SCAN", "program": "dft", "energy_above_hull_meV_per_atom": 0}, "notes_on_the_results": {"notes": ["By their coarse meshes of k-points, the list's energies can be several meV off.", "Spins are parallel out to 2.87 Å, and opposed in 2/3 of the Ti–Ti pairs at 4.16 Å and in 2/3 at 5.06 Å. The spins form alternating (100) layers, 3.6 Å apart.", "This is the lowest state found from eight collinear starts. The list's distances and energies, per Ti, are from rougher runs with fewer k-points, on the structure relaxed from parallel spins. With the two compared states relaxed and with the full k-points, this state lies 6.3 meV per Ti below parallel spins. The list leaves out the state without moments, which lies at +28."]}}